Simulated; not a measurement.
{"formula": "Na2PbUCl8", "space_group": "P2/m", "property": "Bader charges", "method": {"name": "r²SCAN+U (U = 1 eV on uranium), with Bader's analysis of the density", "program": "our DFT code", "known_error": "In our tests on over 100 crystals, our DFT code's and VASP's mean charges of an element differed by 0.01 e in the median, and by about 0.3 e at most, in perchlorates, where our DFT code's match a calculation with all the electrons."}, "notes": ["Sites are numbered by element in the order of the structure's list, and are given only where an element's atoms differ by 0.05 e or more.", "A Bader charge is not an oxidation state: in a salt it's usually smaller, and in an alloy it also counts how the atoms share the space.", "Our own script averages the atoms' charges, and gives any maximum of the density on a bond between two like atoms of a non-metal or metalloid to those atoms.", "The values leave out spin–orbit coupling.", "The remaining notes are on the crystal's structure and ground state.", "The ground state's moments on uranium are the spins alone, without the orbital moments that spin–orbit coupling brings. The real moments on uranium, and their order, may be quite different, or they may vanish.", "In our tests on UO₂, CeO₂ and CeF₃, the gap in r²SCAN+U was about 1 to 3 eV too narrow (against the measured gaps in Chen and Kaltsoyannis, J. Phys. Chem. C 126, 11426, 2022; Lukens et al., Chemical Science, 2023; and Itoh et al., Journal of Luminescence, 2009).", "r²SCAN+U can choose the wrong magnetic order, or give one to a crystal that really has none."], "caution": "The crystal's structure or ground state is in some doubt; see the notes after the results.", "values": {"mean_charges_e": {"Na": 0.89, "Pb": 1.36, "U": 2.46, "Cl": -0.7}, "charges_of_unlike_sites_e": {"Cl1": -0.77, "Cl2": -0.72, "Cl3": -0.66}, "mean_basin_volumes_Å3": {"Na": 9.7, "Pb": 25.2, "U": 19.0, "Cl": 35.9}}, "structure": {"cell": {"a": 6.359, "b": 8.573, "c": 6.58, "beta": 92.25}, "sites": [["Na", "2i", 0, 0.2416, 0], ["Pb", "1g", 0.5, 0, 0.5], ["U", "1h", 0.5, 0.5, 0.5], ["Cl", "2m", 0.2227, 0, 0.1646], ["Cl", "2n", 0.2349, 0.5, 0.1795], ["Cl", "4o", 0.2766, 0.2759, 0.6623]], "relaxed_in": "r²SCAN+U (U = 1 eV on uranium)", "starting_structure": "a calculated one from the Alexandria database"}, "ground_state": {"method": "r²SCAN+U", "program": "our DFT code", "energy_above_hull_meV_per_atom": 39, "magnetic_order": "ferromagnetic", "kind_of_order_is_decided_in_this_method": false}, "notes_on_the_results": {"notes": ["The basins leave out 2% of the cell, where the density is under 0.001 electrons per bohr³.", "The remaining notes are on the crystal's structure and ground state.", "The magnetic order is undecided, since the lowest states are too close to rank with confidence."]}, "run_times": {"this_property": ["Our DFT code, r²SCAN+U single point with Bader charges (12 atoms, 108 k-points, spin-polarised): 16 s on 16 vCPUs (AMD EPYC)."]}}